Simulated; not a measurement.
{"material": "amorphous SiO₂/largely crystalline HfO₂ with an oxide layer of 50% Al and 50% Hg", "family": "dipole layers between amorphous silica and largely crystalline hafnia", "design": {"dopant": "Hg", "codopant": "Al", "share": 50}, "added_cations_1e14_per_cm2": {"Al": 3.63, "Hg": 3.63}, "method": "Learned potentials made this structure. NEP89 quenched the two films, and PET-MAD relaxed them, and then, with every mass set to 25 u, melted the middle of the stack at 5000 K, held it at 3200 K for 4.5 ps, cooled it to 1400 K in 9 ps and then to 100 K, and relaxed it. r²SCAN at 500 eV (PAW, Γ point, dipole correction) then relaxed it for up to 12 steps, towards 0.12 eV/Å. Atoms tagged 0 stayed where the potentials put them, and those tagged 2 moved as one body. The undoped stacks' and crystalline oxides' values were calculated beforehand in the DFT code, with the same PAW files. A threshold shift is the vacuum step of a blank, which is the same stack with a layer of HfO₂, less this stack's.", "check_against_measurements": "This method missed its check: for six elements, differences between mean shifts were 0.32 V off, where 0.25 was allowed and predicting no change gives 0.44. That supports a large change's direction, and not its size. The other quantities are unchecked. Measured with Al alone, in other stacks: +40 mV for each 10¹⁴/cm² (Suarez-Segovia et al., IEEE Electron Device Letters), and +0.12 V for 0.56 nm of its oxide (Zheng et al., IEEE Transactions on Electron Devices, 2022). No measured shift was compared for Hg.", "limits": "There is no silicon channel, gate metal or fixed charge, and the layer was put at the interface by hand. The potentials have no explicit long-range electrostatics. PET-MAD's energies favour large dipoles more than r²SCAN's do, so it probably exaggerates differences between layers. The slab's free faces can set its gap. The melt's height is fixed by an assumed volume for each oxide, which the added thickness mostly repeats.", "note": "This is one small glass. Its step scatters from glass to glass by 0.6 to 1.2 V, depending on the layer, so only the mean of many is a prediction. A state's shares are as the DFT code divides it among the atoms, and another division would give other shares.", "zero_of_the_shifts": "The blank only adds HfO₂ to HfO₂, which should shift nothing, yet its vacuum step lies 0.26 ± 0.05 V from that of the stack with no layer, for an unknown cause. So the zero of these shifts is unsure by about that much, and those from the blank were mostly more negative than the measured ones.", "threshold_shift_of_all_cells_V": {"mean": -0.323, "standard_error": 0.075, "cells": 103, "mean_from_the_stack_with_no_layer": -0.052}, "r2SCAN": {"vacuum_step_hafnia_less_silica_eV": -1.727, "slab_gap_eV": 1.819, "highest_filled_state_shares": {"O": 0.89, "Si": 0.01, "Hf": 0.03, "Al": 0.0, "Hg": 0.07}, "lowest_empty_state_shares": {"O": 0.5, "Si": 0.02, "Hf": 0.02, "Al": 0.01, "Hg": 0.45}, "threshold_shift_V": 0.761, "largest_force_left_eV_per_angstrom": 0.892, "dopants": {"Al": {"effective_coordination_number": 4.55, "oxygen_bond_angstrom": 1.815, "share_of_its_oxygens_on_Si": 0.22, "share_of_its_oxygens_on_Hf": 0.78}, "Hg": {"effective_coordination_number": 2.46, "oxygen_bond_angstrom": 2.118, "share_of_its_oxygens_on_Si": 0.5, "share_of_its_oxygens_on_Hf": 0.6}}, "Si_O_Si_bridges": 39, "oxygens_on_one_Si": 19, "O_O_bonds": 0}, "HSE06_on_that_structure": {"vacuum_step_hafnia_less_silica_eV": -1.839, "slab_gap_eV": 2.863}, "structure_from_the_learned_potentials": {"cell_angstrom": [10.5, 10.5, 29.0], "elements": "O Si Si Si O O O Si O O O O O O O Si O O Si Si O O Si O O Si O O Si O Si O Si O Si O O O Si O O O O O Si Si O O O Si O O O O Si O O Si O O O O O Si O Si O Si Si Si O O O O Hf O O O Hf Hf O Hf O Hf Hf O O Hf O O O O Hf O O O O Hf Hf O O O Hf O O Hf O O O O Hf O Hf Hf O O Hf Hf Hf O O O O O O O O O Hf O O Hf Hf Hf Hf O O O O Hf O O O O O O Al Al O O O Hg O O O O O Hg Hg Hg Al Al", "tags": "000101011001010100111011011100010111100000010000100101010111101011000101121212111112222212121112122222221121222112121211212212111121221211222111111111111111111111", "positions_angstrom": [[7.743, 0.365, 5.679], [9.655, 6.299, 8.297], [7.18, 1.645, 6.554], [8.618, 7.21, 11.19], [1.966, 5.513, 5.881], [2.738, 3.778, 9.866], [10.245, 7.582, 7.512], [2.026, 9.188, 10.417], [1.328, 0.05, 10.98], [6.762, 8.245, 5.484], [7.498, 1.3, 8.132], [9.377, 0.69, 10.523], [8.402, 5.485, 7.647], [4.711, 6.65, 12.366], [0.429, 5.288, 8.219], [2.575, 0.669, 18.198], [3.124, 0.401, 6.905], [3.268, 7.054, 7.643], [10.275, 9.467, 15.792], [1.627, 3.783, 11.04], [7.115, 6.673, 11.33], [9.973, 4.476, 5.927], [5.611, 6.019, 11.203], [1.196, 10.163, 15.548], [5.882, 6.712, 7.472], [0.782, 6.701, 11.714], [8.776, 8.782, 11.447], [7.044, 10.161, 10.237], [1.796, 0.036, 7.775], [5.55, 1.588, 6.354], [4.544, 6.226, 8.23], [1.027, 7.909, 10.66], [3.195, 3.532, 8.322], [9.15, 6.758, 9.727], [1.844, 2.756, 14.038], [2.564, 1.343, 13.878], [0.303, 2.728, 14.552], [1.057, 1.199, 8.67], [6.973, 10.341, 8.681], [4.412, 6.795, 5.345], [4.245, 4.676, 7.847], [9.366, 8.758, 5.493], [4.045, 2.17, 8.43], [1.922, 6.991, 12.874], [7.913, 9.271, 6.073], [8.308, 4.665, 6.25], [7.144, 5.593, 5.446], [2.264, 9.379, 8.82], [2.126, 3.519, 12.572], [2.872, 6.86, 6.065], [5.365, 10.351, 8.323], [4.874, 6.409, 9.788], [7.734, 9.245, 7.722], [3.367, 8.918, 11.213], [6.051, 6.814, 5.86], [0.51, 2.658, 10.74], [7.751, 3.126, 6.224], [8.244, 10.301, 11.327], [9.817, 9.442, 17.378], [9.067, 9.937, 14.877], [0.101, 7.9, 15.339], [1.903, 3.441, 7.31], [9.745, 6.629, 12.229], [0.908, 4.65, 6.786], [1.048, 5.278, 11.031], [9.976, 6.698, 16.193], [0.64, 10.018, 6.804], [0.274, 8.526, 6.313], [4.538, 0.976, 7.472], [0.409, 1.14, 10.205], [1.712, 7.989, 5.675], [7.612, 0.3, 12.699], [1.092, 7.592, 19.919], [2.302, 5.854, 21.834], [10.282, 2.21, 19.32], [10.276, 2.359, 21.627], [6.369, 8.443, 15.116], [2.303, 9.355, 21.837], [4.975, 2.328, 19.585], [4.625, 5.754, 19.479], [4.709, 6.086, 15.199], [9.864, 3.432, 16.181], [9.037, 0.405, 19.525], [3.769, 9.354, 23.234], [6.433, 0.611, 22.132], [7.548, 2.362, 21.835], [5.021, 5.86, 21.65], [6.433, 7.608, 22.133], [0.339, 4.096, 17.807], [5.064, 0.608, 23.607], [8.436, 6.947, 16.631], [7.879, 4.111, 23.651], [7.537, 7.374, 18.361], [6.112, 4.136, 20.025], [0.909, 4.17, 20.04], [7.546, 9.36, 21.837], [9.09, 7.801, 19.514], [3.769, 2.353, 23.234], [9.026, 2.359, 23.215], [10.318, 7.609, 23.582], [7.878, 0.612, 23.65], [10.274, 5.858, 21.627], [3.768, 5.854, 23.232], [5.02, 9.359, 21.651], [6.259, 0.667, 19.99], [10.393, 9.434, 19.335], [2.621, 7.603, 23.651], [7.93, 4.03, 16.663], [2.621, 4.104, 23.65], [5.064, 7.605, 23.608], [1.189, 0.604, 22.115], [0.427, 6.765, 17.588], [10.28, 5.955, 19.422], [1.189, 4.104, 22.112], [6.101, 2.564, 17.97], [2.62, 0.603, 23.655], [7.723, 1.042, 18.102], [9.026, 5.858, 23.215], [3.124, 10.378, 15.051], [0.933, 0.629, 20.074], [10.319, 4.106, 23.583], [8.332, 2.827, 19.186], [10.316, 0.608, 23.583], [5.064, 4.107, 23.609], [6.216, 7.552, 20.053], [5.022, 2.361, 21.651], [6.691, 9.304, 18.184], [5.107, 0.381, 14.638], [5.227, 9.348, 19.533], [3.64, 3.812, 19.443], [2.304, 2.352, 21.837], [2.36, 7.672, 17.972], [1.188, 7.605, 22.113], [9.025, 9.358, 23.215], [7.104, 10.18, 14.598], [7.548, 5.859, 21.836], [3.717, 8.631, 14.07], [1.832, 2.145, 18.336], [7.879, 7.608, 23.649], [6.433, 4.11, 22.133], [10.274, 9.358, 21.627], [3.809, 0.558, 19.315], [9.619, 1.752, 17.368], [6.04, 5.772, 18.08], [8.423, 5.476, 18.999], [3.87, 7.779, 19.314], [2.046, 3.994, 18.573], [7.298, 4.13, 18.506], [5.7, 4.412, 11.35], [3.588, 8.308, 16.567], [1.815, 9.696, 18.273], [6.417, 5.113, 15.693], [2.807, 5.677, 18.265], [2.667, 3.692, 15.139], [7.247, 0.891, 16.198], [3.414, 0.794, 16.823], [10.209, 5.311, 15.437], [5.44, 2.364, 15.528], [2.392, 5.58, 14.391], [5.416, 3.681, 13.254], [3.516, 7.86, 12.541], [4.768, 7.829, 15.288]]}, "structure_after_r2SCAN": {"cell_angstrom": [10.5, 10.5, 29.0], "elements": "O Si Si Si O O O Si O O O O O O O Si O O Si Si O O Si O O Si O O Si O Si O Si O Si O O O Si O O O O O Si Si O O O Si O O O O Si O O Si O O O O O Si O Si O Si Si Si O O O O Hf O O O Hf Hf O Hf O Hf Hf O O Hf O O O O Hf O O O O Hf Hf O O O Hf O O Hf O O O O Hf O Hf Hf O O Hf Hf Hf O O O O O O O O O Hf O O Hf Hf Hf Hf O O O O Hf O O O O O O Al Al O O O Hg O O O O O Hg Hg Hg Al Al", "tags": "000101011001010100111011011100010111100000010000100101010111101011000101121212111112222212121112122222221121222112121211212212111121221211222111111111111111111111", "positions_angstrom": [[7.743, 0.365, 5.679], [9.655, 6.299, 8.297], [7.18, 1.645, 6.554], [8.748, 7.302, 11.178], [1.966, 5.513, 5.881], [2.762, 3.889, 9.836], [10.245, 7.582, 7.512], [2.077, 9.19, 10.418], [1.313, 0.017, 10.984], [6.762, 8.245, 5.484], [7.498, 1.3, 8.132], [9.414, 0.816, 10.382], [8.402, 5.485, 7.647], [4.755, 6.64, 12.311], [0.429, 5.288, 8.219], [3.478, 0.761, 18.438], [3.124, 0.401, 6.905], [3.268, 7.054, 7.643], [11.097, 9.639, 15.851], [1.764, 3.765, 11.076], [7.187, 6.934, 11.347], [9.973, 4.476, 5.927], [5.776, 6.117, 11.179], [2.008, 10.368, 15.642], [5.882, 6.712, 7.472], [0.916, 6.744, 11.811], [9.002, 8.877, 11.253], [7.087, 10.227, 10.263], [1.796, 0.036, 7.775], [5.55, 1.588, 6.354], [4.544, 6.226, 8.23], [1.173, 7.835, 10.648], [3.195, 3.532, 8.322], [9.22, 6.676, 9.772], [2.642, 2.65, 13.914], [3.337, 1.238, 13.825], [1.27, 2.855, 14.709], [1.057, 1.199, 8.67], [6.973, 10.341, 8.681], [4.412, 6.795, 5.345], [4.245, 4.676, 7.847], [9.366, 8.758, 5.493], [4.045, 2.17, 8.43], [2.097, 7.127, 12.926], [7.913, 9.271, 6.073], [8.308, 4.665, 6.25], [7.144, 5.593, 5.446], [2.264, 9.379, 8.82], [2.571, 3.346, 12.428], [2.872, 6.86, 6.065], [5.365, 10.351, 8.323], [4.966, 6.38, 9.784], [7.734, 9.245, 7.722], [3.438, 9.009, 11.222], [6.051, 6.814, 5.86], [0.644, 2.647, 10.822], [7.751, 3.126, 6.224], [8.394, 10.37, 11.227], [10.601, 9.637, 17.45], [9.894, 10.009, 14.867], [1.019, 8.089, 15.417], [1.903, 3.441, 7.31], [9.851, 6.758, 12.282], [0.908, 4.65, 6.786], [1.161, 5.22, 11.369], [10.962, 6.865, 16.272], [0.64, 10.018, 6.804], [0.274, 8.526, 6.313], [4.538, 0.976, 7.472], [0.475, 1.165, 10.199], [1.712, 7.989, 5.675], [8.051, 0.348, 12.711], [2.194, 7.707, 19.953], [3.461, 6.01, 21.854], [11.38, 2.395, 19.363], [11.434, 2.515, 21.647], [7.077, 8.629, 15.032], [3.462, 9.511, 21.857], [6.009, 2.476, 19.65], [5.735, 5.905, 19.526], [5.78, 6.071, 14.945], [10.829, 3.541, 16.32], [10.217, 0.597, 19.663], [4.928, 9.509, 23.254], [7.592, 0.766, 22.152], [8.708, 2.518, 21.855], [6.18, 6.016, 21.67], [7.592, 7.764, 22.153], [1.389, 4.241, 17.846], [6.223, 0.763, 23.627], [9.41, 7.056, 16.651], [9.038, 4.266, 23.671], [8.611, 7.516, 18.424], [7.221, 4.268, 20.043], [2.0, 4.321, 20.072], [8.705, 9.516, 21.857], [10.17, 7.924, 19.592], [4.928, 2.509, 23.254], [10.185, 2.515, 23.235], [11.477, 7.765, 23.602], [9.036, 0.767, 23.67], [11.433, 6.014, 21.647], [4.927, 6.01, 23.252], [6.18, 9.515, 21.671], [7.366, 0.845, 19.971], [11.449, 9.541, 19.382], [3.78, 7.759, 23.671], [8.914, 4.194, 16.658], [3.78, 4.26, 23.67], [6.223, 7.761, 23.628], [2.348, 0.76, 22.135], [1.436, 6.924, 17.633], [11.35, 6.093, 19.495], [2.348, 4.26, 22.132], [7.086, 2.803, 17.982], [3.779, 0.759, 23.675], [8.868, 1.057, 18.154], [10.185, 6.014, 23.235], [3.933, 10.394, 15.164], [2.202, 0.778, 19.97], [11.478, 4.261, 23.603], [9.397, 2.946, 19.12], [11.475, 0.764, 23.603], [6.223, 4.263, 23.628], [7.301, 7.696, 20.078], [6.181, 2.516, 21.671], [7.785, 9.448, 18.247], [5.891, 0.72, 14.746], [6.304, 9.503, 19.578], [4.72, 3.995, 19.561], [3.462, 2.508, 21.856], [3.411, 7.757, 17.986], [2.347, 7.761, 22.132], [10.184, 9.514, 23.235], [7.929, 10.322, 14.648], [8.707, 6.015, 21.856], [4.369, 8.685, 13.987], [2.94, 2.36, 18.373], [9.038, 7.764, 23.669], [7.592, 4.265, 22.153], [11.433, 9.514, 21.647], [4.859, 0.672, 19.403], [10.744, 1.839, 17.406], [7.12, 5.913, 18.111], [9.51, 5.605, 19.021], [4.987, 7.944, 19.238], [3.135, 4.154, 18.637], [8.343, 4.288, 18.523], [6.117, 4.546, 11.454], [4.462, 8.306, 16.43], [2.767, 9.726, 18.29], [7.435, 5.229, 15.648], [3.887, 5.785, 18.266], [3.747, 3.708, 14.692], [8.243, 0.996, 16.286], [4.261, 0.745, 16.972], [11.226, 5.47, 15.493], [6.163, 2.225, 16.087], [2.761, 5.582, 14.263], [5.203, 4.012, 13.16], [3.702, 7.976, 12.542], [5.56, 7.815, 15.073]]}, "run_times": ["melt and quench of 2 cells with the learned potential PET-MAD, 64 runs (162 atoms): 2,296 to 6,358 s each on 4 vCPUs (AMD EPYC, Intel Xeon).", "r²SCAN relaxation, 126 runs (162 atoms): 115 to 1,462 s each on 16 vCPUs (AMD EPYC, Intel Xeon).", "HSE06 single point, 4 runs (162 atoms): 617 to 666 s each on 16 vCPUs (AMD EPYC)."]}